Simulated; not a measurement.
{"formula": "Ba3Ag4Au2", "space_group": "C2/m", "property": "relaxed structure and formation energy", "method": {"name": "r²SCAN", "program": "dft", "known_error": "On alloys and other crystals with few anions or none in our tests, it missed measured formation enthalpies by 0.05 eV per atom and volumes by 1.5% on average. Its competing phases and elements may have used any of our builds. Put on one zero, their energies agreed within 0.13 meV per atom in nine of ten, but about one magnetic run in fifty ended in another state."}, "notes": ["A learned potential took the relaxation's first steps, and DFT finished it. No distortion of lower symmetry was looked for, except any that an order of spins or orbitals brings, so the crystal may be unstable against one.", "The values with spin–orbit coupling rest on a further run, with no atom moved. All the others leave it out.", "The hull is built from a list of measured and predicted phases of these elements, in the same method. Most of those were relaxed by a learned potential and then loosely by DFT, which in a few left the potential's cell as it was.", "In our tests the cohesive energies of 22 transition metals missed by 0.4 eV per atom on average, and a compound carries its elements' errors in proportion.", "The states at the Fermi level are averaged over about 0.1 eV.", "A label such as Ba1 counts that element's sites, in the structure's order.", "The formation energy is relative to bcc Ba, fcc Ag and fcc Au.", "Our list of phases has no other structure of this formula, so none was compared."], "values": {"formation_energy_eV_per_atom": -0.485, "energy_above_hull_meV_per_atom": 0, "cohesive_energy_eV_per_atom": 3.2, "band_gap_eV": 0.0, "states_at_fermi_level_per_eV_per_atom": 0.33, "unenhanced_sommerfeld_coefficient_mJ_per_K2_per_mol_of_atoms": 0.78, "density_g_per_cm3": 7.82, "volume_Å3_per_atom": 29.19, "magnetic_order": "none", "formation_energy_with_spin_orbit_eV_per_atom": -0.48, "band_gap_with_spin_orbit_eV": 0.0, "states_at_fermi_level_with_spin_orbit_per_eV_per_atom": 0.34, "dimensions_of_bonding": 3, "is_polar": false, "nearest_neighbours_Å": {"Ag–Ag": 2.77, "Ag–Au": 2.8, "Ba–Au": 3.51}, "neighbours": {"Ba1": "4 Au at 3.51 Å and 8 Ag (4 at 3.52 and 4 at 3.54 Å)", "Ba2": "4 Au (1 at 3.51, 2 at 3.52 and 1 at 3.57 Å) and 8 Ag at 3.52 to 3.58 Å", "Ag1": "1 Ag at 2.77 Å, 2 Au at 2.80 Å and 6 Ba (3 at 3.52, 1 at 3.53 and 2 at 3.54 Å)", "Ag2": "2 Ag at 2.79 Å, 1 Au at 2.81 Å and 6 Ba (1 at 3.52, 4 at 3.54 and 1 at 3.58 Å)", "Au": "3 Ag (2 at 2.80 and 1 at 2.81 Å) and 6 Ba (3 at 3.51, 2 at 3.52 and 1 at 3.57 Å)"}, "lowest_mixture_of_other_formulas": [{"formula": "BaAgAu", "space_group": "P-6m2", "share_of_atoms": 0.667, "formation_energy_eV_per_atom": -0.58, "structure_is_from": "OQMD"}, {"formula": "BaAg2", "space_group": "P6/mmm", "share_of_atoms": 0.333, "formation_energy_eV_per_atom": -0.291, "structure_is_from": "the Materials Project"}], "energy_above_that_mixture_meV_per_atom": -2}, "structure": {"cell": {"a": 12.045, "b": 4.83, "c": 9.442, "beta": 106.98}, "sites": [["Ba", "2a", 0, 0, 0], ["Ba", "4i", 0.3303, 0, 0.3374], ["Ag", "4i", 0.051, 0, 0.3863], ["Ag", "4i", 0.2767, 0, 0.9439], ["Au", "4i", 0.3911, 0, 0.7242]], "relaxed_in": "r²SCAN", "before_relaxation": {"source": "a calculated one from the Alexandria database", "space_group": "C2/m", "cell": {"a": 12.158, "b": 4.889, "c": 9.561, "beta": 107.64}, "sites": [["Ba", "2a", 0, 0, 0], ["Ba", "4i", 0.3302, 0, 0.3373], ["Ag", "4i", 0.0502, 0, 0.3852], ["Ag", "4i", 0.2764, 0, 0.9429], ["Au", "4i", 0.3905, 0, 0.7237]]}}, "notes_on_the_results": {"notes": ["The BaAg₂ in the mixture lies 7 meV per atom below a measured form, which is in space group Imma (COD 2009180).", "The relaxed crystal is itself among the listed phases, one from Alexandria.", "No lower state came from starting with parallel spins."]}, "run_times": {"relaxation_and_ground_state": ["The learned potential PET-MAD, first guess at the structure, which DFT may not use (9 atoms): 17 s on 4 vCPUs (AMD EPYC).", "r²SCAN single point, 4 runs (9 atoms): from 14 s (120 k-points, light settings) to 27 s (120 k-points, spin-polarised, light settings) on 4 vCPUs, summing to 86 s.", "r²SCAN single point (9 atoms, 384 k-points): 19 s on 16 vCPUs (AMD EPYC).", "r²SCAN relaxation (9 atoms, 180 k-points, 4 steps): 12 s on 16 vCPUs (AMD EPYC).", "r²SCAN single point with band energies (9 atoms, 192 k-points, bands at 252 k-points): 17 s on 16 vCPUs (AMD EPYC).", "r²SCAN single point with density of states (9 atoms, 81 k-points, 648-point k-mesh for the density of states): 17 s on 16 vCPUs (AMD EPYC).", "r²SCAN+SOC single point with density of states (9 atoms, 81 k-points, 648-point k-mesh for the density of states): 47 s on 16 vCPUs (AMD EPYC).", "Together these used 37 vCPU-minutes."]}}